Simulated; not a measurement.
{"formula": "KSrHgBi", "space_group": "F-43m", "property": "relaxed structure and formation energy", "method": {"name": "r²SCAN+rVV10", "program": "dft"}, "notes": ["A learned potential took the relaxation's first steps, and DFT finished it. No distortion of lower symmetry was looked for, except any that an order of spins or orbitals brings, so the crystal may be unstable against one.", "The values with spin–orbit coupling rest on a further run, with no atom moved. All the others leave it out.", "The hull is built from a list of measured and predicted phases of these elements, in the same method. Most of those were relaxed by a learned potential and then loosely by DFT, which in a few left the potential's cell as it was.", "Without spin–orbit coupling, which lowers free atoms of Tl, Pb, Bi and Po, the cohesive energy is too high.", "Our list of phases has no other structure of this formula, so none was compared.", "Its two gaps alone don't show whether spin–orbit coupling has inverted the bands.", "Without spin–orbit coupling, the gap in r²SCAN+rVV10 of a compound of Pb, Bi or Po can be far wider than the real one, as it is in PbTe and Bi₂Te₃.", "With spin–orbit coupling a gap in r²SCAN+rVV10 is usually too narrow, unless the bands are inverted, so it needn't be nearer the real one than the gap without."], "structure": {"cell": {"a": 8.12}, "sites": [["K", "4a", 0, 0, 0], ["Sr", "4b", 0.5, 0.5, 0.5], ["Hg", "4c", 0.25, 0.25, 0.25], ["Bi", "4d", 0.75, 0.75, 0.75]], "relaxed_in": "r²SCAN+rVV10", "before_relaxation": {"source": "a calculated one from the Open Quantum Materials Database", "space_group": "F-43m", "cell": {"a": 8.254}, "sites": [["K", "4a", 0, 0, 0], ["Sr", "4b", 0.5, 0.5, 0.5], ["Hg", "4c", 0.25, 0.25, 0.25], ["Bi", "4d", 0.75, 0.75, 0.75]]}}, "values": {"formation_energy_eV_per_atom": -0.708, "energy_above_hull_meV_per_atom": 0, "cohesive_energy_eV_per_atom": 2.25, "band_gap_eV": 1.04, "gap_is_direct": true, "least_direct_gap_eV": 1.04, "density_g_per_cm3": 6.65, "volume_Å3_per_atom": 33.46, "magnetic_order": "none", "formation_energy_with_spin_orbit_eV_per_atom": -0.702, "band_gap_with_spin_orbit_eV": 0.53, "least_direct_gap_with_spin_orbit_eV": 0.53, "dimensions_of_bonding": 3, "is_polar": false, "nearest_neighbours_Å": {"K–Bi": 3.52, "K–Hg": 3.52, "Sr–Hg": 3.52}, "neighbours": {"K": "4 Hg at 3.52 Å, 4 Bi at 3.52 Å and 6 Sr at 4.06 Å", "Sr": "4 Hg at 3.52 Å, 4 Bi at 3.52 Å and 6 K at 4.06 Å", "Hg": "4 Sr at 3.52 Å and 4 K at 3.52 Å", "Bi": "4 K at 3.52 Å and 4 Sr at 3.52 Å"}, "lowest_mixture_of_other_formulas": [{"formula": "KSrBi", "space_group": "P6_3/mmc", "share_of_atoms": 0.424, "formation_energy_eV_per_atom": -0.888, "structure_is_from": "our own calculations"}, {"formula": "K2Hg7", "space_group": "P-3m1", "share_of_atoms": 0.293, "formation_energy_eV_per_atom": -0.235, "structure_is_from": "the Materials Project"}, {"formula": "Sr4Bi3", "space_group": "Pbam", "share_of_atoms": 0.152, "formation_energy_eV_per_atom": -1.121, "structure_is_by_analogy": true}, {"formula": "K2SrHgBi2", "space_group": "Pmc2_1", "share_of_atoms": 0.13, "formation_energy_eV_per_atom": -0.645, "structure_is_from": "our own calculations"}], "energy_above_that_mixture_meV_per_atom": -8}, "notes_on_the_results": {"notes": ["The formation energy is relative to bcc K, fcc Sr (ferromagnetic in r²SCAN+rVV10, unlike the real metal; the moments lower that metal by about 8 meV per Sr atom), solid Hg and rhombohedral Bi.", "The Sr₄Bi₃ in the mixture lies 22 meV per atom below a measured form, which is in space group I-43d (COD 4344124).", "No moments survive from a start with parallel spins.", "The band gap is direct, at L. The valence bands are as high at a point near k = (0.42, 0.42, 0.42), to within 0.01 eV. Here k is in the reciprocal axes of the conventional cell."], "on_the_method": {"known_error": "On compounds with a large volume per atom in our tests, it missed measured formation enthalpies by 0.06 eV per atom and volumes by 1.7% on average. Its competing phases and elements may have used any of our builds. Put on one zero, their energies agreed within 0.13 meV per atom in nine of ten, but about one magnetic run in fifty ended in another state."}}, "run_times": {"relaxation_and_ground_state": ["The learned potential PET-MAD, first guess at the structure, which DFT may not use (4 atoms): 11 s on 4 vCPUs (AMD EPYC).", "r²SCAN+rVV10 single point, 3 runs (4 atoms): from 5 s (4×4×4 k-mesh) to 7 s (7×7×7 k-mesh) on 4 vCPUs (AMD EPYC), summing to 19 s.", "r²SCAN+rVV10 relaxation (4 atoms, 4×4×4 k-mesh, 4 steps): 8 s on 4 vCPUs (AMD EPYC).", "r²SCAN+rVV10 single point with band energies, 4 runs (4 atoms, 4×4×4 k-mesh): from 7 s (bands at 25 k-points) to 8 s (bands at 33 k-points) on 4 vCPUs (AMD EPYC), summing to 29 s.", "r²SCAN+rVV10+SOC single point with band energies (4 atoms, 4×4×4 k-mesh, bands at 10 k-points): 11 s on 4 vCPUs (AMD EPYC).", "r²SCAN+rVV10+SOC single point with band energies (4 atoms, 4×4×4 k-mesh, with a search for the band edges over many further k-points): 7 s on 16 vCPUs (AMD EPYC).", "Together these used 7.1 vCPU-minutes."]}}